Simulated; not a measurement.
{"material": "amorphous SiO₂/largely crystalline HfO₂ with an oxide layer of U, at 3.6×10¹⁴ cations/cm²", "family": "thinner and thicker dipole layers between amorphous silica and largely crystalline hafnia", "design": {"dopant": "U", "codopant": null, "share": 50, "cations": 4}, "added_cations_1e14_per_cm2": {"U": 3.63}, "method": "Learned potentials made this structure. NEP89 quenched the two films, and PET-MAD relaxed them, and then, with every mass set to 25 u, melted the middle of the stack at 5000 K, held it at 3200 K for 4.5 ps, cooled it to 1400 K in 9 ps and then to 100 K, and relaxed it. r²SCAN at 500 eV (PAW, Γ point, dipole correction) then relaxed it for up to 12 steps, towards 0.12 eV/Å. Atoms tagged 0 stayed where the potentials put them, and those tagged 2 moved as one body. The undoped stacks' and crystalline oxides' values were calculated beforehand in the DFT code, with the same PAW files. A threshold shift is the vacuum step of a blank, which is the same stack with a layer of HfO₂, less this stack's. The blank's layer has as many cations as this one. What HSE06 adds to the blank is taken from a blank with eight. No cell was tested for whether bonds still join the silica to the hafnia.", "check_against_measurements": "At this dose the method failed its check. With La, Al and Y, mean shifts from the blank were 0.165 V off, where predicting no shift gives 0.166, though the three came out in the measured order. From the stack with no layer, which wasn't the check's zero, they were 0.05 V off. The measured values were interpolated or scaled from other doses, and the other elements and quantities are unchecked at this one. No measured shift was compared for U.", "limits": "There is no silicon channel, gate metal or fixed charge, and the layer was put at the interface by hand. The potentials have no explicit long-range electrostatics. PET-MAD's energies favour large dipoles more than r²SCAN's do, so it probably exaggerates differences between layers. The slab's free faces can set its gap. The melt's height is fixed by an assumed volume for each oxide, which the added thickness mostly repeats.", "note": "This is one small glass. Its step scatters from glass to glass by 0.6 to 1.2 V, depending on the layer, so only the mean of many is a prediction. A state's shares are as the DFT code divides it among the atoms, and another division would give other shares.", "zero_of_the_shifts": "The blank only adds HfO₂ to HfO₂, which should shift nothing, yet its vacuum step lies 0.21 ± 0.05 V from that of the stack with no layer, for an unknown cause. So the zero of these shifts is unsure by about that much, and those from the blank were mostly more negative than the measured ones.", "threshold_shift_of_all_cells_V": {"mean": -0.295, "standard_error": 0.068, "cells": 122, "mean_from_the_stack_with_no_layer": -0.094}, "r2SCAN": {"vacuum_step_hafnia_less_silica_eV": -1.73, "slab_gap_eV": 1.56, "highest_filled_state_shares": {"Si": 0.0, "O": 0.93, "Hf": 0.03, "U": 0.04}, "lowest_empty_state_shares": {"Si": 0.0, "O": 0.13, "Hf": 0.01, "U": 0.86}, "threshold_shift_V": 0.384, "largest_force_left_eV_per_angstrom": 0.092, "dopants": {"U": {"effective_coordination_number": 4.19, "oxygen_bond_angstrom": 1.996, "share_of_its_oxygens_on_Si": 0.24, "share_of_its_oxygens_on_Hf": 0.59}}, "Si_O_Si_bridges": 42, "oxygens_on_one_Si": 12, "O_O_bonds": 0}, "structure_from_the_learned_potentials": {"cell_angstrom": [10.5, 10.5, 29.0], "elements": "Si O Si O O Si Si O Si O O O O Si O Si O O O O Si O Si O O Si Si Si O O O O Si O O Si O O O Si O O O Si O Si O O O O O O O Si Si O O O O O O O Si Si Si O Si O O Si O O Hf Hf Hf Hf Hf O O O Hf Hf O Hf Hf O O O O O O Hf O O O O O O Hf Hf O Hf O O O O O O Hf O O O Hf O Hf O Hf Hf O O O O O Hf O Hf O O O O O Hf Hf O Hf Hf O O O O O O O O O O O U O O U O O U O O O O O U", "tags": "1111001010010000000001011110000101010010101000101011001100011111111100112221222221112211211212121111121211121212221211212212121212211221211121221111111111111111", "positions_angstrom": [[7.976, 5.27, 8.858], [8.808, 7.187, 11.578], [3.072, 2.153, 13.613], [3.792, 3.615, 13.589], [0.617, 8.298, 5.947], [5.634, 7.336, 8.628], [9.326, 5.656, 11.378], [6.863, 6.361, 9.078], [4.603, 0.514, 15.409], [8.092, 10.269, 8.024], [0.619, 5.64, 6.083], [4.963, 7.966, 9.948], [3.835, 1.949, 5.457], [0.667, 4.243, 6.913], [4.625, 6.351, 7.802], [8.202, 0.136, 6.429], [4.425, 3.103, 7.699], [7.179, 9.641, 5.617], [0.771, 4.534, 8.512], [8.822, 2.155, 8.658], [4.677, 1.736, 8.537], [9.41, 4.948, 12.793], [8.435, 2.931, 7.291], [2.42, 8.574, 9.933], [6.797, 8.295, 14.666], [7.387, 1.461, 14.676], [2.964, 1.056, 10.814], [1.352, 7.004, 6.543], [7.817, 1.752, 6.306], [5.42, 7.312, 5.456], [9.778, 3.491, 6.591], [6.36, 9.306, 12.176], [3.579, 0.453, 6.1], [1.847, 8.033, 15.32], [2.006, 3.444, 6.481], [3.796, 8.72, 10.766], [9.753, 10.49, 5.949], [1.272, 7.04, 8.177], [10.393, 8.91, 10.333], [5.799, 8.831, 6.022], [9.922, 2.907, 14.781], [2.869, 7.014, 5.995], [2.523, 1.836, 12.134], [7.788, 0.97, 9.072], [6.238, 1.427, 8.861], [0.658, 9.84, 6.445], [8.4, 4.763, 10.351], [2.009, 0.063, 5.89], [9.283, 6.1, 8.327], [0.725, 9.852, 8.054], [3.984, 10.302, 11.028], [4.4, 6.851, 15.17], [3.978, 0.544, 7.678], [3.627, 3.347, 6.303], [9.865, 8.412, 11.789], [1.586, 0.52, 10.155], [5.976, 8.555, 7.615], [4.214, 4.76, 5.704], [7.401, 4.099, 7.814], [0.81, 6.342, 17.652], [5.464, 5.938, 12.914], [3.823, 2.032, 9.872], [0.561, 8.439, 14.406], [0.29, 5.996, 8.973], [7.621, 10.317, 12.057], [4.689, 4.001, 16.159], [1.159, 9.565, 9.586], [8.999, 9.593, 12.443], [4.566, 9.791, 5.539], [4.319, 6.324, 6.199], [7.863, 0.481, 10.595], [4.215, 1.012, 13.921], [6.856, 4.358, 22.012], [9.443, 2.605, 23.111], [4.193, 9.607, 23.104], [8.773, 4.41, 14.586], [9.445, 9.604, 23.108], [8.296, 0.858, 23.536], [5.447, 6.106, 21.528], [2.725, 6.107, 21.723], [1.609, 4.358, 22.015], [5.661, 9.66, 19.383], [6.466, 5.814, 17.721], [3.338, 7.968, 16.629], [9.442, 6.104, 23.11], [5.487, 4.361, 23.487], [2.25, 9.339, 17.979], [9.488, 0.733, 19.491], [0.236, 7.86, 23.477], [2.005, 4.807, 15.827], [6.818, 2.657, 17.909], [1.609, 7.858, 22.007], [9.393, 4.152, 19.631], [8.295, 4.358, 23.539], [0.596, 8.072, 12.797], [0.236, 4.353, 23.485], [0.523, 0.559, 17.299], [1.504, 0.876, 19.853], [5.378, 6.418, 19.119], [0.27, 1.227, 15.409], [4.314, 0.796, 19.19], [6.858, 7.853, 22.009], [4.34, 9.418, 15.514], [2.722, 2.61, 21.727], [1.404, 4.343, 19.83], [6.773, 0.922, 19.894], [6.508, 4.388, 19.873], [0.198, 2.6, 21.529], [0.18, 2.588, 19.364], [7.977, 6.104, 21.717], [7.016, 9.911, 17.842], [5.444, 2.616, 21.528], [6.86, 0.858, 22.009], [2.722, 9.608, 21.716], [5.52, 2.559, 19.423], [5.485, 0.859, 23.476], [2.596, 0.815, 18.039], [0.44, 9.565, 19.151], [8.296, 7.851, 23.536], [8.849, 6.388, 18.723], [7.972, 2.609, 21.722], [3.046, 7.861, 23.534], [7.196, 3.074, 14.587], [4.193, 2.609, 23.113], [9.813, 7.59, 15.019], [1.607, 0.857, 22.009], [3.619, 6.263, 17.896], [3.046, 0.856, 23.535], [1.042, 7.803, 19.933], [0.195, 9.609, 21.523], [5.487, 7.858, 23.48], [9.646, 7.089, 16.92], [7.958, 4.522, 18.2], [3.045, 4.361, 23.544], [4.194, 6.108, 23.113], [0.134, 5.935, 19.512], [5.445, 9.603, 21.521], [4.727, 8.34, 18.251], [9.291, 2.569, 17.729], [6.54, 7.876, 19.936], [0.202, 6.103, 21.53], [7.436, 0.99, 13.152], [0.236, 0.853, 23.483], [7.969, 9.605, 21.727], [6.986, 5.573, 14.889], [8.606, 0.893, 15.631], [9.599, 8.887, 17.895], [5.279, 4.771, 14.485], [1.946, 2.01, 14.724], [3.833, 8.092, 12.302], [5.35, 8.104, 13.642], [3.8, 1.272, 16.56], [3.969, 3.778, 18.839], [8.247, 0.884, 17.844], [1.637, 2.682, 17.863], [8.99, 5.13, 16.482], [6.174, 0.842, 15.558], [0.386, 10.04, 14.47], [0.26, 5.949, 10.583], [2.799, 4.398, 17.373]]}, "structure_after_r2SCAN": {"cell_angstrom": [10.5, 10.5, 29.0], "elements": "Si O Si O O Si Si O Si O O O O Si O Si O O O O Si O Si O O Si Si Si O O O O Si O O Si O O O Si O O O Si O Si O O O O O O O Si Si O O O O O O O Si Si Si O Si O O Si O O Hf Hf Hf Hf Hf O O O Hf Hf O Hf Hf O O O O O O Hf O O O O O O Hf Hf O Hf O O O O O O Hf O O O Hf O Hf O Hf Hf O O O O O Hf O Hf O O O O O Hf Hf O Hf Hf O O O O O O O O O O O U O O U O O U O O O O O U", "tags": "1111001010010000000001011110000101010010101000101011001100011111111100112221222221112211211212121111121211121212221211212212121212211221211121221111111111111111", "positions_angstrom": [[7.977, 5.271, 8.859], [8.88, 7.202, 11.638], [3.271, 2.2, 13.618], [4.056, 3.625, 13.549], [0.617, 8.298, 5.947], [5.634, 7.336, 8.628], [9.371, 5.67, 11.37], [6.863, 6.361, 9.078], [4.806, 0.538, 15.401], [8.092, 10.269, 8.024], [0.619, 5.64, 6.083], [4.982, 7.977, 9.954], [3.835, 1.949, 5.457], [0.667, 4.243, 6.913], [4.625, 6.351, 7.802], [8.202, 0.136, 6.429], [4.425, 3.103, 7.699], [7.179, 9.641, 5.617], [0.771, 4.534, 8.512], [8.822, 2.155, 8.658], [4.677, 1.736, 8.537], [9.505, 4.936, 12.771], [8.435, 2.931, 7.291], [2.445, 8.605, 9.911], [6.894, 8.367, 14.551], [7.584, 1.497, 14.691], [2.99, 1.07, 10.835], [1.352, 7.004, 6.543], [7.817, 1.752, 6.306], [5.42, 7.312, 5.456], [9.778, 3.491, 6.591], [6.429, 9.406, 12.165], [3.579, 0.453, 6.1], [2.041, 8.089, 15.294], [2.006, 3.444, 6.481], [3.81, 8.73, 10.759], [9.753, 10.49, 5.949], [1.272, 7.04, 8.177], [10.426, 8.931, 10.354], [5.799, 8.831, 6.022], [10.145, 2.964, 14.783], [2.869, 7.014, 5.995], [2.621, 1.844, 12.188], [7.788, 0.97, 9.072], [6.238, 1.427, 8.861], [0.658, 9.84, 6.445], [8.407, 4.795, 10.366], [2.009, 0.063, 5.89], [9.283, 6.102, 8.329], [0.725, 9.852, 8.054], [3.997, 10.308, 11.041], [4.59, 6.871, 15.162], [3.978, 0.544, 7.678], [3.627, 3.347, 6.303], [9.94, 8.429, 11.817], [1.602, 0.543, 10.187], [5.976, 8.555, 7.615], [4.214, 4.76, 5.704], [7.401, 4.099, 7.814], [1.042, 6.385, 17.634], [5.612, 6.034, 12.926], [3.839, 2.037, 9.881], [0.74, 8.518, 14.405], [0.296, 5.997, 8.96], [7.73, 10.375, 12.065], [4.898, 4.068, 16.186], [1.177, 9.594, 9.585], [9.077, 9.613, 12.477], [4.566, 9.791, 5.539], [4.319, 6.324, 6.199], [7.932, 0.514, 10.598], [4.386, 1.029, 13.921], [7.122, 4.374, 22.013], [9.71, 2.621, 23.112], [4.459, 9.623, 23.105], [8.971, 4.438, 14.593], [9.712, 9.62, 23.109], [8.563, 0.874, 23.537], [5.713, 6.122, 21.529], [2.991, 6.123, 21.724], [1.876, 4.374, 22.016], [5.91, 9.67, 19.375], [6.722, 5.855, 17.734], [3.524, 7.988, 16.622], [9.709, 6.12, 23.111], [5.753, 4.377, 23.488], [2.499, 9.365, 17.974], [9.748, 0.766, 19.503], [0.503, 7.876, 23.478], [2.332, 4.929, 15.822], [7.082, 2.657, 17.91], [1.876, 7.874, 22.008], [9.664, 4.174, 19.606], [8.561, 4.374, 23.54], [0.698, 8.113, 12.806], [0.502, 4.369, 23.486], [0.79, 0.582, 17.304], [1.768, 0.9, 19.852], [5.625, 6.442, 19.126], [0.506, 1.298, 15.428], [4.574, 0.818, 19.202], [7.125, 7.869, 22.01], [4.505, 9.442, 15.501], [2.989, 2.626, 21.728], [1.673, 4.367, 19.819], [7.053, 0.932, 19.878], [6.777, 4.399, 19.868], [0.464, 2.616, 21.53], [0.451, 2.613, 19.37], [8.243, 6.12, 21.718], [7.245, 9.953, 17.811], [5.71, 2.632, 21.529], [7.126, 0.874, 22.01], [2.988, 9.624, 21.717], [5.772, 2.574, 19.426], [5.752, 0.875, 23.477], [2.855, 0.836, 18.047], [0.704, 9.579, 19.162], [8.563, 7.867, 23.537], [9.102, 6.415, 18.75], [8.238, 2.625, 21.723], [3.312, 7.877, 23.535], [7.392, 3.118, 14.64], [4.459, 2.625, 23.114], [9.981, 7.722, 15.071], [1.873, 0.873, 22.01], [3.852, 6.294, 17.926], [3.312, 0.872, 23.536], [1.313, 7.816, 19.927], [0.461, 9.625, 21.524], [5.753, 7.874, 23.481], [9.854, 7.125, 16.943], [8.201, 4.551, 18.204], [3.312, 4.377, 23.545], [4.461, 6.124, 23.114], [0.396, 5.962, 19.516], [5.712, 9.619, 21.522], [4.956, 8.374, 18.252], [9.565, 2.552, 17.729], [6.796, 7.902, 19.929], [0.468, 6.119, 21.531], [7.607, 1.061, 13.157], [0.503, 0.869, 23.484], [8.235, 9.621, 21.728], [7.204, 5.62, 14.87], [8.819, 0.947, 15.648], [9.822, 8.937, 17.937], [5.477, 4.85, 14.486], [2.194, 2.108, 14.796], [3.861, 8.104, 12.297], [5.432, 8.168, 13.566], [4.061, 1.308, 16.582], [4.237, 3.779, 18.844], [8.499, 0.891, 17.874], [1.888, 2.712, 17.846], [9.213, 5.163, 16.49], [6.381, 0.83, 15.534], [0.62, 10.131, 14.451], [0.284, 5.966, 10.568], [3.057, 4.43, 17.383]]}, "run_times": ["melt and quench of 2 cells with the learned potential PET-MAD, 64 runs (160 atoms): 1,976 to 4,891 s each on 4 vCPUs (AMD EPYC, Intel Xeon).", "r²SCAN relaxation, 128 runs (160 atoms): 357 to 4,882 s each on 16 vCPUs (AMD EPYC, Intel Xeon).", "HSE06 single point, 4 runs (160 atoms): 571 to 777 s each on 16 vCPUs (AMD EPYC)."]}